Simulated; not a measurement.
{"formula": "CF4", "space_group": "C2/c", "property": "orbital make-up of the electronic states", "method": {"name": "r²SCAN+rVV10, with Löwdin's projections of the states", "program": "our DFT code", "known_error": "In our tests on 61 crystals, our DFT code and VASP agreed within 0.05 eV on a centre and 1 point on a share nine times in ten, but another choice of orbitals often changes a share by 10 to 60% of itself, and typically moves a centre by 0.1 eV, or by 0.3 for an early metal's d and 0.7 for a metal's p."}, "notes": ["Our DFT code projects the states on free atoms' orbitals, made orthogonal by Löwdin's method, and our own script averages over energy, so counts and shares are approximate.", "A shell's centre is the mean energy of the middle 80% of its filled states, over all its element's atoms, and its marks are the means around their 10% and 90% points. Its count includes its share of the bonds, so a formally empty shell has one too.", "What a shell has below the lowest energy that is counted, as in the 2s bands of N, O and F, is left out, so its count can be short.", "Energies are from the valence-band top, and states are counted down to −12 eV. A shell may have gaps between its marks, so its centre is a mean and needn't be a level. Weight in a distant band can pull a mark far out, and the centre too.", "The shares of the highest filled and the lowest empty state are means over any states that are degenerate with them. Those within 0.3 eV can differ, since a flatter band nearby can outweigh that state.", "The remaining notes are on the crystal's structure and ground state.", "In a crystal of molecules, the gap in r²SCAN+rVV10 was typically 35 to 45% narrower than by G₀W₀ in our tests."], "caution": "Some of these results are doubtful; see the notes after them.", "structure": {"cell": {"a": 8.211, "b": 4.12, "c": 8.208, "beta": 121.02}, "sites": [["C", "4e", 0, 0.06, 0.25], ["F", "8f", 0.0376, 0.2458, 0.3971], ["F", "8f", 0.149, 0.1254, 0.7948]], "relaxed_in": "r²SCAN+rVV10", "starting_structure": "a calculated one from the Materials Project"}, "values": {"filled_shells": {"C 2p": {"electrons_per_atom": 1.1, "centre_eV": -5.78, "lower_mark_eV": -6.0, "upper_mark_eV": -5.6}, "F 2p": {"electrons_per_atom": 5.3, "centre_eV": -2.14, "lower_mark_eV": -6.4, "upper_mark_eV": -0.1}}, "shares_within_0.3_eV_of_the_valence_band_top_percent": {"F 2p": 100}, "shares_within_0.3_eV_of_the_conduction_band_bottom_percent": {"F 2p": 9, "C 2p": 2, "the rest": 89}, "shares_of_the_highest_filled_state_percent": {"F 2p": 100}, "shares_of_the_lowest_empty_state_percent": {"F 2p": 9, "the rest": 91}}, "ground_state": {"method": "r²SCAN+rVV10", "program": "our DFT code", "energy_above_hull_meV_per_atom": 0, "magnetic_order": "none"}, "notes_on_the_results": {"notes": ["The rest of the states lies in shells that aren't named, such as most elements' outer s, or in no orbital, as between the atoms. At the conduction-band bottom it is so large that the named shells are a poor description."]}, "run_times": {"this_property": ["Our DFT code, r²SCAN+rVV10 single point with density of states (10 atoms, 7×7×7 k-mesh, 16×16×16 k-mesh for the density of states): 40 s on 16 vCPUs (Intel Xeon)."]}}